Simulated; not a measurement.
{"formula": "Ba2V(BO3)2", "space_group": "C2/m", "property": "magnetic ground state among collinear orders", "method": {"name": "r²SCAN+U (U = 1 eV on V)", "program": "dft", "known_error": "On oxides and halides with a U in our tests, it told rightly whether a magnet has a net moment or is an antiferromagnet in 158 of 184, missed measured ordered moments by 0.3 μB on average, and gave an order to 10 of 11 that really have none. Its competing phases and elements may have used one too. Put on one zero, their energies agreed within 0.13 meV per atom in nine of ten, but about one magnetic run in fifty ended in another state."}, "notes": ["The moments are spins alone, and a site's is that within a sphere whose radius is about 0.4 of its atom's shortest bond.", "In our tests on oxides, the gap in r²SCAN with a U missed measured ones by 0.5 eV on average, and was about as often too wide as too narrow."], "caution": "Some of these results are doubtful; see the notes after them.", "structure": {"cell": {"a": 9.407, "b": 5.352, "c": 6.343, "beta": 118.47}, "sites": [["Ba", "4i", 0.2168, 0, 0.6785], ["V", "2a", 0, 0, 0], ["B", "4i", 0.4232, 0, 0.2323], ["O", "4i", 0.2654, 0, 0.1912], ["O", "8j", 0.0033, 0.2767, 0.2511]], "relaxed_in": "r²SCAN+U (U = 1 eV on V)", "starting_structure": "a calculated one from the Open Quantum Materials Database"}, "values": {"magnetic_order": "antiferromagnetic", "kind_of_order_is_decided_in_this_method": true, "net_moment_μB_per_formula_unit": 0.0, "site_moments_μB": {"V": [2.28, -2.28]}, "list_of_orders": [{"order": "the ground state's order (spins opposed in all of the V–V pairs at 5.35 Å, half at 5.41 Å and all at 6.34 Å)", "energy_meV_per_magnetic_atom": -1.6}, {"order": "spins opposed in all of the V–V pairs at 5.35 Å, half at 5.41 Å and none at 6.34 Å", "energy_meV_per_magnetic_atom": -1.2}, {"order": "spins opposed in none of the V–V pairs at 5.35 Å, none at 5.41 Å and all at 6.34 Å", "energy_meV_per_magnetic_atom": -0.8}, {"order": "spins opposed in none of the V–V pairs at 5.35 Å, all at 5.41 Å and all at 6.34 Å", "energy_meV_per_magnetic_atom": -0.3}, {"order": "parallel spins", "energy_meV_per_magnetic_atom": 0}]}, "ground_state": {"method": "r²SCAN+U", "program": "dft", "energy_above_hull_meV_per_atom": 0}, "notes_on_the_results": {"notes": ["By their coarse meshes of k-points, the list's energies can be several meV off.", "The lowest calculated mixture of competing phases rests on the fitted energy of V, with which that metal's compounds are usually off by 0.1 eV for each of its atoms, and seldom by over 0.3. Alloys and other metal-rich compounds of V are left out in r²SCAN+U, and one of them might lower the mixture.", "Spins are opposed in all of the V–V pairs at 5.35 Å and in half at 5.41 Å. The spins form alternating (1 1 −1) layers, 4.0 Å apart.", "This is the lowest state found from seven collinear starts. The list's distances and energies, per V, are from rougher runs with fewer k-points, on the structure relaxed from parallel spins. With the full k-points, and relaxed only where that promised a gain, this state lies 1.6 meV per V below parallel spins. Relaxing this order promised next to no gain, so its structure is the one to which the parallel start relaxed. The list leaves out further states, from −0.3 up."]}}